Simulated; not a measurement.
{"formula": "Rb3Ho2BiS6", "space_group": "C2/m", "property": "orbital make-up of the electronic states", "method": {"name": "r²SCAN+rVV10, with Löwdin's projections of the states", "program": "our DFT code", "known_error": "In our tests on 61 crystals, our DFT code and VASP agreed within 0.05 eV on a centre and 1 point on a share nine times in ten, but another choice of orbitals often changes a share by 10 to 60% of itself, and typically moves a centre by 0.1 eV, or by 0.3 for an early metal's d and 0.7 for a metal's p."}, "notes": ["Our DFT code projects the states on free atoms' orbitals, made orthogonal by Löwdin's method, and our own script averages over energy, so counts and shares are approximate.", "A shell's centre is the mean energy of the middle 80% of its filled states, over all its element's atoms, and its marks are the means around their 10% and 90% points. Its count includes its share of the bonds, so a formally empty shell has one too.", "Energies are from the valence-band top, and states are counted down to −17 eV. A shell may have gaps between its marks, so its centre is a mean and needn't be a level. Weight in a distant band can pull a mark far out, and the centre too.", "The shares of the highest filled and the lowest empty state are means over any states that are degenerate with them. Those within 0.3 eV can differ, since a flatter band nearby can outweigh that state.", "The rest of the states lies in shells that aren't named, such as most elements' outer s, or in no orbital, as between the atoms. Most metals' empty p shells aren't projected on, so their neighbours' counts and shares take in part of that weight.", "The d shell of Ho is wide enough to take in part of the neighbours' states, so its weight in the filled states can be too high.", "These states are calculated without spin–orbit coupling, which would split Bi 6p and Rb 4p.", "The remaining notes are on the crystal's structure and ground state.", "Ho is calculated as trivalent, with its 4f electrons held in the core, so their moment and levels are left out. Its PAW file is pslibrary's, regenerated with an added f projector that was set by agreement with VASP.", "Without spin–orbit coupling, the gap in r²SCAN+rVV10 of a compound of Pb, Bi or Po can be far wider than the real one, as it is in PbTe and Bi₂Te₃."], "structure": {"cell": {"a": 7.037, "b": 12.185, "c": 7.953, "beta": 107.15}, "sites": [["Rb", "2a", 0, 0, 0], ["Rb", "4g", 0, 0.3364, 0], ["Ho", "4h", 0, 0.167, 0.5], ["Bi", "2d", 0, 0.5, 0.5], ["S", "4i", 0.2219, 0, 0.6948], ["S", "8j", 0.2369, 0.3285, 0.696]], "relaxed_in": "r²SCAN+rVV10", "starting_structure": "a calculated one from the Alexandria database"}, "values": {"filled_shells": {"Rb 4p": {"electrons_per_atom": 6.0, "centre_eV": -10.31, "lower_mark_eV": -10.9, "upper_mark_eV": -10.1}, "Ho 5d": {"electrons_per_atom": 1.8, "centre_eV": null, "lower_mark_eV": null, "upper_mark_eV": -1.0}, "Bi 6s": {"electrons_per_atom": 2.0, "centre_eV": -9.35, "lower_mark_eV": -12.7, "upper_mark_eV": -2.0}, "Bi 6p": {"electrons_per_atom": 2.1, "centre_eV": null, "lower_mark_eV": null, "upper_mark_eV": -2.2}, "S 3p": {"electrons_per_atom": 4.9, "centre_eV": -1.57, "lower_mark_eV": -3.1, "upper_mark_eV": -0.5}}, "shares_within_0.3_eV_of_the_valence_band_top_percent": {"S 3p": 79, "Bi 6s": 11, "Ho 5d": 7, "the rest": 3}, "shares_within_0.3_eV_of_the_conduction_band_bottom_percent": {"Ho 5d": 59, "S 3p": 8, "Bi 6p": 2, "the rest": 31}, "shares_of_the_highest_filled_state_percent": {"S 3p": 82, "Bi 6s": 10, "Ho 5d": 5, "the rest": 2}, "shares_of_the_lowest_empty_state_percent": {"Ho 5d": 58, "S 3p": 7, "the rest": 35}}, "ground_state": {"method": "r²SCAN+rVV10", "program": "our DFT code", "energy_above_hull_meV_per_atom": 0, "magnetic_order_without_4f_moments": "none"}, "notes_on_the_results": {"notes": ["Part of Ho 5d lies far down, among the s bands, which pull its lower mark down to −11.5 eV, and can pull its centre too, which comes out at −3.17 eV, so neither is given as a value.", "Part of Bi 6p lies far down, among the s bands, which pull its lower mark down to −11.4 eV, and can pull its centre too, which comes out at −3.86 eV, so neither is given as a value.", "The highest energy at which Rb 4p holds most of the states is −9.83 eV, and the next band begins 0.60 eV above that."]}, "run_times": {"this_property": ["Our DFT code, r²SCAN+rVV10 single point with density of states (12 atoms, 100 k-points, 800-point k-mesh for the density of states): 59 s on 16 vCPUs (Intel Xeon)."]}}